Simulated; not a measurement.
{"title": "On bare NiO(100), one Ni atom takes 2 Cl and then 1 py", "sort": "ligand addition", "process": "A model of a step in thermal atomic layer etching. Materials and reagents are varied systematically, so this pair needn't be a known or workable etch.", "surface": "bare NiO(100). The reacting atom is one of the top Ni atoms, chosen for its low coordination. It starts with 5 O as neighbours.", "notation": "Each energy is that of its equation's right side less the left, so it's negative where energy is released. What isn't in square brackets is a gas. py is pyridine.", "series": [{"series": "On oxides, a metal atom takes 2 Cl and then 1 py", "what_changes": "the surface", "here": "bare NiO(100)"}, {"series": "On the (100) face of a rock-salt oxide, a metal atom takes 2 Cl and then 1 py", "what_changes": "the compound", "here": "NiO"}, {"series": "On bare NiO(100), one Ni atom takes 2 Cl and then 1 of a neutral base", "what_changes": "the ligand", "here": "py"}, {"series": "On bare NiO(100), one Ni atom takes 2 Cl and then one py after another", "what_changes": "their number", "here": 1}], "method": {"slab": "The slab was cut from the crystal, at r²SCAN+rVV10's lattice, as a stoichiometric and nonpolar one whose ending the learned potential PET-MAD chose. Both its sides were relaxed in r²SCAN+rVV10 before its lowest atoms were held. Its ions start in high spin, in an antiferromagnetic order. The searches for lower electronic states keep that order, and no Hubbard U is used. For this record DFT relaxed all but the 64 held atoms of the slab's 160 (Ni₈₀O₈₀), in a periodic cell of 11.75 by 12.08 Å at 76° (1.38 nm²) that is 27.5 Å high.", "dft": "Plane-wave PAW DFT in our DFT code, with a cutoff of 570 eV (around which the plane waves fade out), the Γ point alone, Gaussian smearing of 0.02 eV and a dipole correction. Each gas is one molecule in a box, at the same cutoff. Structures were converged on r²SCAN+rVV10's own forces, to 0.03 eV/Å unless a doubt says otherwise, by our optimiser, in which a learned potential only chooses the next point. Each energy is then a single point with a search for lower electronic states, magnetic ones included. The values in HSE06-D3(BJ), rev-vdW-DF2, RPBE and ωB97M-V are such single points on r²SCAN+rVV10's structures, and not those methods' own minima or saddles. RPBE has no dispersion term, so can put a state that dispersion binds, as it does a large adsorbed molecule, far too high.", "search": "Each changed surface was searched with the potential PET-MAD-S 1.6, learned from r²SCAN without spin, with D3(BJ) added, in 480 to 720 relaxations from random starts, short hot dynamics, ligands placed anew, hops of anions and hops of protons. That potential was shown Mg in place of Ni, and Zn for the reacting atom. The lowest forms were then annealed and ranked again by a second learned potential, for further starts. Only forms in which every ligand is whole and bonded to the reacting atom, and no other metal atom has moved by over 1.6 Å, were counted. Those counts include a deeper search, from new starts and with more moves of anions, for the surface with 2 Cl on its Ni atom and 2 H on its O atoms, the surface with 2 Cl and 1 py on its Ni atom and 2 H on its O atoms and the surface without its Ni atom and with 2 H in its place. Some of its starts had the Cl and OH where other ligands' searches had put them. The vacancy was also searched without the limit on moves, which gained 0.1 eV at most. Molecules' shapes and spins were searched with the learned potential OrbMol-v2. DFT relaxed the lowest one or few of each, and its own lowest is given. A lower form may exist.", "crystal": "The bulk crystal is NiO in the space group Fm-3m, relaxed in r²SCAN+rVV10, with a 8×8×8 mesh of k-points. It starts as an antiferromagnet, and its largest moment in μB ends at 1.7 in HSE06-D3(BJ), 1.4 in RPBE, 1.3 in rev-vdW-DF2, 1.6 in r²SCAN+rVV10 and 1.7 in ωB97M-V."}, "known_errors": ["This sort of step hasn't been checked against measurements on surfaces.", "A search with twice the effort and another seed led DFT to a form of one of the changed surfaces over 0.1 eV lower in 11 of 46 repeated cases (by up to 1.33 eV). Those repeats were made without any deeper search. On halides, slabs with 1.5 to 2.1 times the atoms changed 12 cases' energies by 0.076 eV on average (2.1% of their mean size), and by at most 0.22. VASP, on the same structures and where it found the same total moments, changed 26 cases' energies by 0.035 eV on average (1.3% of their mean size), and by at most 0.18. A finer k-mesh changed 24 cases' energies by 0.007 eV on average (0.2% of their mean size), and by at most 0.08.", "With two or more ligands on the atom, one search alone can miss a far lower form. ", "Molecules and crystals passed our check of the changes between like cases, against measured or tabulated enthalpies, which include the vibrations that these energies lack. r²SCAN+rVV10's mean errors, with their shares of the enthalpies' mean size, were 0.17 eV (5%) for 19 sublimations of halides, 0.10 eV (9%) for 13 gaseous dimers and adducts, 0.31 eV (33%) for 9 gas reactions that each exchange two to four F for Cl (half of it from InF₃ alone) and 0.33 eV (35%) for 4 reactions that form gaseous acetylacetonates. In the first two groups its values mostly lie above the enthalpies. On r²SCAN+rVV10's structures the four shares were 4, 8, 50 and 52% in HSE06-D3(BJ); 11, 10, 39 and 46% in rev-vdW-DF2; 43, 42, 41 and 53% in RPBE; 4, 5, 35 and 24% in ωB97M-V.", "Energies are electronic ones, extrapolated to no smearing, with no zero-point, thermal or entropy terms and no spin–orbit coupling. They hold for this slab and coverage, and the slab's size wasn't varied for this case.", "These are differences between minima. No barrier was calculated, nor any decomposition of the ligands, and each gas is the one written molecule, though some would condense or form larger ones."], "values": [{"quantity": "energy to take up the last ligand", "definition": "[the surface with 2 Cl on its Ni atom and 2 H on its O atoms] + pyridine → [the surface with 2 Cl and 1 py on its Ni atom and 2 H on its O atoms]", "eV": {"r²SCAN+rVV10": -1.52, "HSE06-D3(BJ)": -1.4, "rev-vdW-DF2": -1.33, "RPBE": -0.12, "ωB97M-V": -1.45}, "agreement": "The 4 methods with dispersion agree on the sign, and span 0.19 eV, or 12% of r²SCAN+rVV10's value. RPBE, without dispersion, has the same sign as r²SCAN+rVV10."}, {"quantity": "energy for the atom to leave with its ligands", "definition": "[the surface with 2 Cl and 1 py on its Ni atom and 2 H on its O atoms] → [the surface without its Ni atom and with 2 H in its place] + NiCl₂(py)", "eV": {"r²SCAN+rVV10": 3.24, "HSE06-D3(BJ)": 3.21, "rev-vdW-DF2": 2.63, "RPBE": 0.59, "ωB97M-V": 3.09}, "agreement": "The 4 methods with dispersion agree on the sign, and span 0.61 eV, or 19% of r²SCAN+rVV10's value. RPBE, without dispersion, has the same sign as r²SCAN+rVV10."}, {"quantity": "energy of the whole removal from this site", "definition": "[the starting surface] + 2 HCl + pyridine → [the surface without its Ni atom and with 2 H in its place] + NiCl₂(py)", "eV": {"r²SCAN+rVV10": -0.79, "HSE06-D3(BJ)": -0.72, "rev-vdW-DF2": -1.01, "RPBE": -0.95, "ωB97M-V": -0.61}, "agreement": "The 4 methods with dispersion agree on the sign, and span 0.40 eV, or 51% of r²SCAN+rVV10's value. RPBE, without dispersion, has the same sign as r²SCAN+rVV10."}, {"quantity": "energy of the whole removal from the bulk crystal", "definition": "[one Ni atom's share of the bulk crystal] + 2 HCl + pyridine → NiCl₂(py) + H₂O", "eV": {"r²SCAN+rVV10": -0.37, "HSE06-D3(BJ)": -0.51, "rev-vdW-DF2": -0.69, "RPBE": -1.25, "ωB97M-V": -0.36}, "agreement": "The 4 methods with dispersion agree on the sign, and span 0.33 eV, or 89% of r²SCAN+rVV10's value. RPBE, without dispersion, has the same sign as r²SCAN+rVV10."}], "notes": ["HSE06-D3(BJ)'s values are less sure, since the program warned of the starting surface, the surface with 2 Cl on its Ni atom and 2 H on its O atoms, the surface with 2 Cl and 1 py on its Ni atom and 2 H on its O atoms and the surface without its Ni atom and with 2 H in its place (dispersion reference change).", "D3's coefficients for Ni switch near these structures, by a step of about 0.08 eV for each such atom, so HSE06-D3(BJ)'s values, and any that build on them, are less sure."], "states": {"about": "All of these are r²SCAN+rVV10's, unless a key names another method. An atom's number is its place in the cell, and a bonded neighbour is any atom within about 1.3 times the sum of the covalent radii. Atoms' moments are Hirshfeld's. A slab's gap and edges are those of the whole thin slab at its k-points, surface states and underside included, so they aren't the material's own. Where a molecule has no bound empty level, its LUMO is a state of its box. The dipole is the whole cell's, and is positive where its positive end is on top. Numbers differ from state to state. Positions are those of the reacting atom, its ligands and their bonded neighbours, or of the atoms around a vacancy, with the vacuum along +z.", "each": [{"state": "the starting surface", "formula": "Ni₈₀O₈₀", "bonded_neighbours_Å": {"Ni76": "O123 2.05, O131 2.07, O142 2.07, O139 2.08, O138 2.08"}, "bonds_that_tie_it_to_the_surface_Å": {"Ni76": [2.05, 2.07, 2.07, 2.08, 2.08]}, "bader_charges_e": {"Ni76": 1.24}, "moments_muB": {"cell": 0.0, "Ni76": -1.6, "sizes on the other Ni": "1.55 to 1.60"}, "gap_eV": {"r²SCAN+rVV10": 1.92, "HSE06-D3(BJ)": 3.71}, "band_edges_from_the_vacuum_eV": {"r²SCAN+rVV10": {"highest_filled": -4.81, "lowest_empty": -2.89}, "HSE06-D3(BJ)": {"highest_filled": -5.58, "lowest_empty": -1.87}}, "dipole_e_Å": 0.0, "positions_Å": "Ni76 4.41 7.27 14.25; O123 4.41 7.30 12.20; O131 2.94 5.81 14.26; O138 2.94 8.74 14.26; O139 5.88 8.74 14.26; O142 5.88 5.81 14.26"}, {"state": "the surface with 2 Cl on its Ni atom and 2 H on its O atoms", "formula": "Ni₈₀H₂O₈₀Cl₂", "other_starts_relaxed_by_dft_lie_higher_by_eV": [0.22, 0.57], "bonded_neighbours_Å": {"Ni76": "O131 1.99, O138 1.99, Cl161 2.26, Cl163 2.27", "H162": "O142 0.98", "H164": "O139 0.98"}, "bonds_that_tie_it_to_the_surface_Å": {"Ni76": [1.99, 1.99]}, "ligands'_bonds_to_metal_atoms_Å": ["Cl: Cl161–Ni76 2.26", "Cl: Cl163–Ni66 2.34, Cl163–Ni76 2.27"], "rise_from_its_starting_place_Å": 1.17, "bader_charges_e": {"Ni76": 1.13, "Cl161": -0.67, "Cl163": -0.6, "sum over the ligands": -1.27}, "moments_muB": {"cell": 0.0, "Ni76": -1.6, "Cl163": -0.16, "sizes on the other Ni": "1.55 to 1.61"}, "gap_eV": {"r²SCAN+rVV10": 1.55, "HSE06-D3(BJ)": 3.58}, "dipole_e_Å": -0.59}, {"state": "the surface with 2 Cl and 1 py on its Ni atom and 2 H on its O atoms", "formula": "Ni₈₀C₅H₇NO₈₀Cl₂", "other_starts_relaxed_by_dft_lie_higher_by_eV": [0.0, 0.0, 0.05], "bonded_neighbours_Å": {"Ni76": "N165 2.04, O131 2.04, O138 2.05, Cl161 2.40, Cl163 2.41", "H162": "O142 0.98", "H164": "O139 0.98"}, "bonds_that_tie_it_to_the_surface_Å": {"Ni76": [2.04, 2.05]}, "ligands'_bonds_to_metal_atoms_Å": ["Cl: Cl161–Ni54 2.55, Cl161–Ni76 2.40", "Cl: Cl163–Ni71 2.55, Cl163–Ni76 2.41", "py: N165–Ni76 2.04"], "rise_from_its_starting_place_Å": 1.31, "bader_charges_e": {"Ni76": 1.17, "Cl161": -0.67, "Cl163": -0.67, "N165": -1.32, "sum over the ligands": -1.22}, "moments_muB": {"cell": 0.0, "Ni76": -1.59, "sizes on the other Ni": "1.55 to 1.61"}, "gap_eV": {"r²SCAN+rVV10": 1.51, "HSE06-D3(BJ)": 3.08}, "band_edges_from_the_vacuum_eV": {"r²SCAN+rVV10": {"highest_filled": -4.73, "lowest_empty": -3.23}, "HSE06-D3(BJ)": {"highest_filled": -5.55, "lowest_empty": -2.47}}, "dipole_e_Å": 0.06, "positions_Å": "Ni54 4.34 4.35 14.35; Ni71 4.34 10.21 14.36; Ni76 3.44 7.28 15.56; O131 2.84 5.82 14.26; O138 2.83 8.75 14.27; O139 6.15 8.77 14.32; O142 6.15 5.79 14.32; Cl161 4.44 5.40 16.67; H162 5.71 5.92 15.19; Cl163 4.45 9.16 16.67; H164 5.71 8.64 15.19; N165 1.72 7.28 16.66; C166 1.13 8.44 17.00; C167 -0.09 8.48 17.66; C168 -0.72 7.29 17.98; C169 -0.09 6.09 17.66; C170 1.13 6.13 17.01; H171 1.68 9.34 16.74; H172 -0.53 9.44 17.90; H173 -1.68 7.29 18.47; H174 -0.53 5.13 17.91; H175 1.68 5.23 16.75"}, {"state": "pyridine", "formula": "C₅H₅N", "bader_charges_e": {"N1": -1.24}}, {"state": "the surface without its Ni atom and with 2 H in its place", "formula": "Ni₇₉H₂O₈₀", "other_starts_relaxed_by_dft_lie_higher_by_eV": [0.19], "bonded_neighbours_Å": {"H160": "O138 0.97", "H161": "O130 0.97", "O130": "H161 0.97, Ni52 2.09, Ni53 2.14, Ni66 2.16, Ni54 2.16", "O138": "H160 0.97, Ni73 2.09, Ni72 2.13, Ni71 2.15, Ni77 2.18", "O122": "Ni45 1.98, Ni52 2.02, Ni73 2.02, Ni70 2.05, Ni76 2.05", "O141": "Ni59 1.97, Ni77 2.04, Ni70 2.04, Ni54 2.04", "O137": "Ni78 1.96, Ni71 2.04, Ni76 2.04, Ni66 2.04"}, "moments_muB": {"cell": 2.0, "sizes on the other Ni": "1.54 to 1.61"}, "gap_eV": {"r²SCAN+rVV10": 1.74, "HSE06-D3(BJ)": 3.6}, "dipole_e_Å": 0.1, "positions_Å": "O122 4.41 7.29 12.10; O130 2.94 5.82 14.30; O137 2.82 8.86 14.29; O138 5.87 8.75 14.29; O141 5.99 5.70 14.28; H160 5.27 8.11 14.70; H161 3.56 6.43 14.72"}, {"state": "NiCl₂(py)", "formula": "NiC₅H₅NCl₂", "other_starts_relaxed_by_dft_lie_higher_by_eV": [0.31], "bonded_neighbours_Å": {"Ni1": "N4 1.99, Cl2 2.12, Cl3 2.12"}, "bader_charges_e": {"Ni1": 1.06, "Cl2": -0.61, "Cl3": -0.61, "N4": -1.3}, "moments_muB": {"molecule": 2.0, "Ni1": 1.61, "Cl2": 0.15, "Cl3": 0.15}, "homo_lumo_gap_eV": {"r²SCAN+rVV10": 1.64, "HSE06-D3(BJ)": 3.72}, "positions_Å": "Ni1 8.28 7.97 8.21; Cl2 8.76 8.88 6.36; Cl3 7.94 6.21 9.34; N4 8.02 9.48 9.48; C5 7.68 9.24 10.76; C6 7.49 10.26 11.67; C7 7.65 11.57 11.25; C8 8.00 11.82 9.93; C9 8.18 10.75 9.08; H10 7.56 8.20 11.02; H11 7.21 10.02 12.69; H12 7.51 12.39 11.95; H13 8.14 12.83 9.56; H14 8.45 10.88 8.04"}, {"state": "HCl", "formula": "HCl", "bonded_neighbours_Å": {"H1": "Cl2 1.28"}, "bader_charges_e": {"H1": 0.29, "Cl2": -0.29}}, {"state": "H₂O", "formula": "H₂O", "bonded_neighbours_Å": {"H1": "O2 0.96"}, "bader_charges_e": {"H1": 0.57, "O2": -1.14}}]}, "run_times": ["r²SCAN+rVV10 relaxation in our DFT code, with the learned potential PET-MAD choosing the steps, 12 runs (160 to 175 atoms): 328 to 2,979 s each on 16 vCPUs (AMD EPYC, Intel Xeon).", "r²SCAN+rVV10 single point in our DFT code, with a search for lower electronic states, 12 runs (160 to 175 atoms): 174 to 1,319 s each on 16 vCPUs (AMD EPYC, Intel Xeon, Intel Xeon 6975P-C).", "search for low forms with the learned potential PET-MAD and D3(BJ), 19 runs (161 to 188 atoms): 1,103 to 4,625 s each on 16 vCPUs (AMD EPYC, Intel Xeon).", "search for low forms with the learned potential PET-MAD and D3(BJ) (160 atoms): 2,071 s on 32 vCPUs (AMD EPYC).", "rev-vdW-DF2 single point in our DFT code, with a search for lower electronic states, 5 runs (160 to 175 atoms): 80 to 244 s each on 16 vCPUs (AMD EPYC, AMD EPYC 9755, Intel Xeon).", "RPBE single point in our DFT code, with a search for lower electronic states, 5 runs (160 to 175 atoms): 66 to 204 s each on 16 vCPUs (AMD EPYC, AMD EPYC 9755).", "HSE06-D3(BJ) single point in our DFT code, with a search for lower electronic states, 2 runs (160 to 161 atoms): 31 to 34 s each on one H200.", "ωB97M-V single point in our DFT code, with a search for lower electronic states, 2 runs (160 to 161 atoms): 80 to 82 s each on one H200.", "anneals by molecular dynamics, and relaxations with a learned potential, and not DFT, 4 runs (161 to 175 atoms): 121 to 157 s each on one shared H100.", "HSE06-D3(BJ) single point in our DFT code, with a search for lower electronic states, 3 runs (161 to 175 atoms): 36 to 48 s each on one H100.", "ωB97M-V single point in our DFT code, with a search for lower electronic states, 3 runs (161 to 175 atoms): 92 to 116 s each on one H100.", "search for a molecule's low forms with the learned potential OrbMol-v2, 4 runs (2 to 14 atoms): 8 to 50 s each on 8 vCPUs (AMD EPYC, Intel Xeon).", "r²SCAN+rVV10 relaxation of a molecule in our DFT code, with the learned potential OrbMol-v2 choosing the steps, 5 runs (2 to 14 atoms): 13 to 348 s each on 16 vCPUs (AMD EPYC).", "r²SCAN+rVV10 single point of a molecule in our DFT code, with a search for lower electronic states, 3 runs (2 to 11 atoms): 32 to 74 s each on 8 vCPUs (AMD EPYC).", "rev-vdW-DF2 single point of a molecule in our DFT code, with a search for lower electronic states, 3 runs (2 to 11 atoms): 18 to 30 s each on 8 vCPUs (AMD EPYC).", "RPBE single point of a molecule in our DFT code, with a search for lower electronic states, 3 runs (2 to 11 atoms): 9 to 16 s each on 8 vCPUs (AMD EPYC).", "HSE06-D3(BJ) single point of a molecule in our DFT code, with a search for lower electronic states, 3 runs (2 to 11 atoms): 17 to 37 s each on 8 vCPUs (AMD EPYC).", "ωB97M-V single point of a molecule in our DFT code, with a search for lower electronic states, 3 runs (2 to 11 atoms): 60 to 92 s each on 8 vCPUs (AMD EPYC).", "r²SCAN+rVV10 single point of a molecule in our DFT code, with a search for lower electronic states, 2 runs (14 atoms): 148 to 184 s each on 16 vCPUs (AMD EPYC).", "rev-vdW-DF2 single point of a molecule in our DFT code, with a search for lower electronic states (14 atoms): 108 s on 16 vCPUs (AMD EPYC).", "RPBE single point of a molecule in our DFT code, with a search for lower electronic states (14 atoms): 72 s on 16 vCPUs (AMD EPYC).", "HSE06-D3(BJ) single point of a molecule in our DFT code, with a search for lower electronic states (14 atoms): 24 s on one H200.", "ωB97M-V single point of a molecule in our DFT code, with a search for lower electronic states (14 atoms): 41 s on one H200.", "r²SCAN+rVV10 single point of the bulk crystal in our DFT code, with a search for lower electronic states (4 atoms): 8 s on 16 vCPUs (AMD EPYC).", "rev-vdW-DF2 single point of the bulk crystal in our DFT code, with a search for lower electronic states (4 atoms): 5 s on 16 vCPUs (AMD EPYC).", "RPBE single point of the bulk crystal in our DFT code, with a search for lower electronic states (4 atoms): 6 s on 16 vCPUs (AMD EPYC).", "HSE06-D3(BJ) single point of the bulk crystal in our DFT code, with a search for lower electronic states (4 atoms): 15 s on one H100.", "ωB97M-V single point of the bulk crystal in our DFT code, with a search for lower electronic states (4 atoms): 19 s on one H100."]}